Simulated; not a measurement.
{"formula": "Mn2Pd3", "space_group": "I4/mmm", "property": "orbital make-up of the electronic states", "method": {"name": "r²SCAN, with Löwdin's projections of the states", "program": "our DFT code", "known_error": "In our tests on 61 crystals, our DFT code and VASP agreed within 0.05 eV on a centre and 1 point on a share nine times in ten, but another choice of orbitals often changes a share by 10 to 60% of itself, and typically moves a centre by 0.1 eV, or by 0.3 for an early metal's d and 0.7 for a metal's p."}, "notes": ["Our DFT code projects the states on free atoms' orbitals, made orthogonal by Löwdin's method, and our own script averages over energy, so counts and shares are approximate.", "A shell's centre is the mean energy of the middle 80% of its filled states, over all its element's atoms, and its marks are the means around their 10% and 90% points. Its count includes its share of the bonds, so a formally empty shell has one too.", "Energies are from the Fermi level, and states are counted down to −12 eV. A shell may have gaps between its marks, so its centre is a mean and needn't be a level. Weight in a distant band can pull a mark far out, and the centre too.", "Densities of states are of both spins, and are converged to about 5%, except beside narrow peaks and in dips. Those at the Fermi level are averaged over about 0.1 eV, so beside a steep edge they take in its tail.", "The remaining notes are on the crystal's structure and ground state.", "r²SCAN can give a metal moments that are too large, or that the real one lacks, and can choose the wrong order.", "r²SCAN's large moments on Mn made several metals' volumes over 5% too large in our tests."], "caution": "Some of these results are doubtful; see the notes after them.", "values": {"filled_shells": {"Mn 3d": {"electrons_per_atom": 5.4, "centre_eV": -3.45, "lower_mark_eV": -5.0, "upper_mark_eV": -1.6}, "Pd 4d": {"electrons_per_atom": 9.4, "centre_eV": -3.08, "lower_mark_eV": -5.0, "upper_mark_eV": -1.3}}, "states_at_the_fermi_level_per_eV_per_atom": 0.28, "mean_states_per_eV_per_atom_in_ranges_from_the_fermi_level": {"−1.5 to 0 eV": 0.77, "−0.3 to 0 eV": 0.25, "0 to 0.3 eV": 0.31, "0 to 1.5 eV": 0.53}, "shares_at_the_fermi_level_percent": {"Pd 4d": 30, "Mn 3d": 21, "the rest": 48}, "states_at_the_fermi_level_per_eV_per_atom_of_its_element": {"Mn 3d": 0.15, "Pd 4d": 0.14}}, "structure": {"cell": {"a": 2.85, "c": 18.179}, "sites": [["Mn", "4e", 0, 0, 0.3997], ["Pd", "2a", 0, 0, 0], ["Pd", "4e", 0, 0, 0.1953]], "relaxed_in": "r²SCAN", "starting_structure": "a calculated one from the Alexandria database"}, "ground_state": {"method": "r²SCAN", "program": "our DFT code", "energy_above_hull_meV_per_atom": 18, "magnetic_order": "antiferromagnetic"}, "repeats": [{"of": "the analysis of the shells", "report": ["Our own script projected VASP's r²SCAN states of our DFT code's structure on free atoms' orbitals, made orthogonal by Löwdin's method, so counts and shares are approximate.", "Filled states per atom, of the shells that this analysis covers, with their centre, and in brackets their mean energies around the 10% and the 90% mark: Mn 3d, 5.4 electrons at −3.46 eV (−4.99 to −1.56); Pd 4d, 9.4 electrons at −3.08 eV (−4.95 to −1.26).", "Energies are from the Fermi level, and states are counted down to −12 eV. A shell may have gaps between its marks, and a little weight in a distant band can pull either one far out."]}, {"of": "the analysis of the Fermi level", "report": ["Our own script projected VASP's r²SCAN states of our DFT code's structure on free atoms' orbitals, made orthogonal by Löwdin's method, so counts and shares are approximate.", "States at the Fermi level, per eV and per atom of each element: Mn 3d 0.144 and Pd 4d 0.138. So the states there are 21% Mn 3d, 31% Pd 4d and 48% in other orbitals.", "All the states, of both spins, per eV and atom: 0.270 at the Fermi level. Below it they average 0.249 over 0.3 eV and 0.773 over 1.5 eV, and above it 0.312 and 0.529.", "Within 1.5 eV of the Fermi level, and averaged over about 0.1 eV, that density is highest (1.55) at −1.00 eV. It is lowest (0.24) at −0.20 eV."]}], "notes_on_the_results": {"notes": ["Within 1.5 eV of the Fermi level the density of states, per eV and atom and averaged over about 0.1 eV, is highest (1.55) at −1.00 eV. Within 1.5 eV of the Fermi level it is lowest (0.24) at +0.85 eV.", "The rest of the states lies in shells that aren't named, such as most elements' outer s, or in no orbital, as between the atoms. At the Fermi level it is so large that the named shells are a poor description. Most metals' empty p shells aren't projected on, so their neighbours' counts and shares take in part of that weight."]}, "run_times": {"this_property": ["Our DFT code, r²SCAN single point with density of states (10 atoms, 9×9×9 k-mesh, 4,624-point k-mesh for the density of states, spin-polarised): 60 s on 16 vCPUs (AMD EPYC)."]}}